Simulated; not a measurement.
{"material": "amorphous Ge₃₆Te₆₄", "nominal_atomic_percent": {"Ge": 36.0, "Te": 64.0}, "how_its_cells_were_made": "A learned potential (a NEP) cooled 6 melts of about 100 atoms (starting temperature 1200 K) at 0.7 to 2.1 K/ps, under 0.3 GPa, and another, PET-MAD, annealed them. VASP, in r²SCAN+rVV10 without spin, then relaxed each glass's atoms and volume at 0 K. The melts were cooled under a load, which was chosen to bring six trial glasses near their measured densities. So fast a quench leaves more disorder than a real glass has, and the composition may really crystallise or unmix.", "cell": "Number 6 of 6. One cell's values scatter about the glass's.", "atoms_in_the_cell": {"Ge": 36, "Te": 64}, "structure": {"method": "A learned potential's quench, last relaxed in r²SCAN+rVV10 by our DFT code.", "cubic_cell_side_angstrom": 14.904, "positions_angstrom": {"Ge": [[6.77, 2.14, 5.89], [6.49, 0.85, 8.03], [10.42, 11.39, 8.22], [0.39, 2.63, 12.56], [3.87, 10.96, 2.14], [3.47, 0.99, 4.69], [9.83, 2.13, 3.34], [9.59, 8.28, 13.84], [7.95, 1.38, 11.43], [1.37, 8.1, 7.97], [11.4, 9.9, 4.56], [6.39, 1.88, 1.76], [2.5, 13.7, 3.56], [2.42, 0.19, 8.33], [14.28, 14.28, 6.28], [6.1, 10.14, 11.78], [13.51, 2.52, 4.2], [12.52, 2.01, 0.18], [12.64, 13.97, 2.22], [3.99, 7.52, 4.77], [10.21, 4.78, 11.76], [12.73, 8.3, 7.82], [6.82, 7.37, 1.94], [5.45, 8.85, 8.7], [10.55, 13.77, 9.29], [12.23, 10.8, 0.41], [3.79, 0.76, 11.76], [14.44, 7.34, 14.01], [14.33, 13.39, 9.96], [9.02, 8.37, 7.23], [5.9, 1.32, 12.78], [2.85, 7.56, 0.43], [11.67, 13.65, 13.19], [0.52, 5.32, 6.05], [4.15, 4.89, 3.7], [10.54, 1.65, 7.08]], "Te": [[12.94, 5.76, 8.93], [8.97, 3.56, 5.88], [10.69, 7.45, 5.42], [3.1, 4.73, 12.63], [9.3, 11.23, 3.72], [12.13, 9.04, 13.33], [14.86, 7.88, 5.73], [2.42, 8.68, 2.77], [12.39, 11.99, 11.02], [2.5, 12.84, 1.05], [11.65, 4.21, 3.21], [9.91, 11.78, 0.86], [13.37, 3.89, 6.88], [1.25, 1.45, 6.16], [6.21, 8.89, 3.97], [0.93, 12.66, 7.94], [6.08, 10.77, 0.81], [4.65, 8.07, 11.04], [10.51, 0.56, 0.94], [14.39, 1.18, 1.87], [12.9, 1.18, 12.63], [1.55, 9.22, 13.84], [8.18, 3.81, 1.37], [1.1, 12.74, 11.88], [13.81, 12.79, 14.75], [10.1, 4.39, 9.19], [7.01, 0.44, 3.85], [8.37, 10.5, 13.19], [8.73, 14.47, 7.17], [3.43, 9.56, 7.1], [2.17, 1.01, 13.75], [7.15, 5.28, 3.47], [13.09, 0.71, 9.24], [4.61, 3.6, 6.03], [5.66, 3.89, 13.33], [8.34, 10.85, 6.49], [10.4, 8.97, 9.43], [6.9, 6.9, 7.61], [4.85, 11.83, 13.4], [1.28, 4.54, 3.74], [8.63, 13.76, 11.21], [9.36, 2.74, 13.16], [0.69, 2.06, 9.88], [13.42, 7.16, 1.7], [5.35, 7.12, 14.64], [12.1, 4.61, 0.32], [7.51, 3.16, 9.59], [3.78, 2.46, 9.78], [4.31, 11.94, 4.49], [4.53, 14.27, 6.71], [6.66, 11.09, 9.36], [6.38, 14.85, 0.03], [0.04, 12.88, 4.08], [4.02, 2.89, 1.88], [1.65, 5.2, 0.09], [3.46, 13.28, 10.62], [13.37, 9.82, 2.65], [2.16, 5.6, 8.09], [9.42, 7.59, 1.43], [14.67, 9.11, 9.72], [12.5, 11.29, 6.54], [8.51, 6.75, 12.08], [12.67, 5.22, 12.36], [11.71, 0.52, 4.87]]}}, "density": {"method": "The volume that VASP's r²SCAN+rVV10 gave after the learned potential's quench.", "known_error": "It was about 4% under the measured density in 32 chalcogenide glasses and films.", "g_per_cm3": 5.41}, "thermal_conductivity": {"method": "Calculated by the harmonic theory of Allen and Feldman, in r²SCAN+rVV10 without spin, by our plane-wave PAW DFT code. That relaxed the cell's atoms again at its volume, to 0.003 eV/Å, and found its force constants by perturbation theory, at 300 eV and Γ. They were interpolated to 4×4×4 wavevectors. The long-ranged forces of the Born charges are left out in this cell, where the filled and empty levels at that k-point, which may be a defect's, lie within 0.5 eV, and the levels there are smeared by 0.05 eV. A mode's diffusivity sums its couplings to the others by the heat flux, and we gave that sum's delta function a Gaussian's standard deviation of 0.3 meV, which is four spacings of the lower half of the modes. The modes have Bose–Einstein statistics, and the structure is frozen at every temperature. Anharmonicity, the long free paths of sound waves, any electrons' heat and a film's interfaces are left out.", "known_error": "It usually reads low, and it failed its check on changes. For about 35 chalcogenide glasses and films at room temperature, it gave a median of about 0.75 of the measured value, and 0.6 to 1.15 for eight in ten. Most bulk selenides read about 0.7, as did Ge₂Sb₂Te₅, the best-measured film, while one laboratory's films and two Te-rich glasses mostly read high. It followed the changes among bulk Ge–Ga–Se glasses, but among like tellurides it did worse than assuming none. Other temperatures are unchecked, and many such glasses soften or crystallise below 600 K.", "at_300_k_w_per_m_k": 0.146, "along_x_y_and_z_at_300_k_w_per_m_k": [0.157, 0.12, 0.16], "by_temperature_w_per_m_k": {"100 K": 0.137, "150 K": 0.142, "200 K": 0.144, "250 K": 0.145, "300 K": 0.146, "400 K": 0.146, "500 K": 0.146, "600 K": 0.146}}, "notes_on_the_results": {"remarks": ["2 of the 6 melts showed Bragg peaks at first, and ended amorphous only when cooled again, faster."]}, "run_times": ["r²SCAN+rVV10 relaxation, perturbation theory and Allen–Feldman sums in our DFT code (100 atoms): 2,584 s on 16 vCPUs (AMD EPYC)."]}